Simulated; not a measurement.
{"series": "A free film of a compound in the phase polar orthorhombic (Pca2₁) with (001) faces, 4 layers of cations thick, with its lattice free, bare", "what_changes": "the compound", "about": "These values are gathered from the members' own records, and the series may have further members that aren't given here. A pair of members is compared in the methods that have both. The methods disagree on it if two put it in opposite orders, each by more than any stated margin, and it's otherwise too close to tell if one is within that margin. Signs are counted likewise. A percentage is null where the mean size is within the margin. Agreement between methods doesn't show that they're right.", "quantities": [{"quantity": "the film's energy over the compound's usual crystal, in meV per cation", "methods_and_checks": ["Single points, in VASP unless another code is named, on r²SCAN+rVV10 structures that the learned potential PET-MAD searched, at 0 K with static nuclei. One-shot HSE06 is HSE06's energy and levels on r²SCAN+rVV10's orbitals, without self-consistency. r²SCAN+rVV10's bare surface energies, as means over Wulff shapes, against 17 measured on oxides, nearly all by calorimetry on powders: 28% off on average (our mark is 25%), and 7 are too large in size; the changes between them are 79% off (mark 50%), and 37 of 49 go the right way. This missed our marks. The measurements disagree too: monoclinic ZrO2 has 3.45 J/m² by its heat of solution (Radha et al., 2009), and 1.93 by that of adsorbing water (Drazin and Castro, 2015). r²SCAN+rVV10's shifts of the outer atoms, against 18 from diffraction on TiO2, Al2O3, MgO and ZnO: 64% off on average (our mark is 40%), and 12 are too large in size; 16 of 18 have the right sign. This missed our marks. A search with twice the effort, from another seed, found a lower form, by over 0.02 J/m², in 0 of 40 bare films that keep their phase. The largest gain was 0.00 J/m², or 0% of their mean surface energy. The records give the forms so found, but a film with no such start may have missed as much."], "members": [{"member": "HfO2", "note": "It has left its phase, as it was cut. DFT relaxed no start in that phase.", "r²SCAN+rVV10": 649.1, "r²SCAN": 554.1, "PBEsol": 529.7, "LDA": 628.5, "one-shot HSE06": 488.8, "HSE06": 488.1}, {"member": "ZrO2", "note": "It has left its phase, as it was cut. DFT relaxed no start in that phase.", "r²SCAN+rVV10": 515.2, "r²SCAN": 423.7, "PBEsol": 397.6, "LDA": 497.2, "one-shot HSE06": 366.7, "HSE06": 367.5}, {"member": "Hf0.5Zr0.5O2", "note": "It has left its phase, as it was cut. DFT relaxed no start in that phase.", "r²SCAN+rVV10": 543.1, "r²SCAN": 448.5, "PBEsol": 420.9, "LDA": 519.4, "one-shot HSE06": 387.6, "HSE06": 387.5}], "agreement": {"margin": 4.0, "all methods": {"on_each_member's_sign": {"agree": 3, "disagree": 0}, "on_each_pair's_order": {"agree": 3, "disagree": 0}}, "r²SCAN against r²SCAN+rVV10": {"on_each_member's_sign": {"agree": 3, "disagree": 0}, "on_each_pair's_order": {"agree": 3, "disagree": 0}, "mean_difference": -93.7, "mean_absolute_difference_as_percent_of_the_mean_size": 16.5, "mean_absolute_difference_in_changes_between_members_as_percent_of_their_mean_size": 2.6}, "PBEsol against r²SCAN+rVV10": {"on_each_member's_sign": {"agree": 3, "disagree": 0}, "on_each_pair's_order": {"agree": 3, "disagree": 0}, "mean_difference": -120.0, "mean_absolute_difference_as_percent_of_the_mean_size": 21.0, "mean_absolute_difference_in_changes_between_members_as_percent_of_their_mean_size": 3.4}, "LDA against r²SCAN+rVV10": {"on_each_member's_sign": {"agree": 3, "disagree": 0}, "on_each_pair's_order": {"agree": 3, "disagree": 0}, "mean_difference": -20.8, "mean_absolute_difference_as_percent_of_the_mean_size": 3.6, "mean_absolute_difference_in_changes_between_members_as_percent_of_their_mean_size": 4.3}, "one-shot HSE06 against r²SCAN+rVV10": {"on_each_member's_sign": {"agree": 3, "disagree": 0}, "on_each_pair's_order": {"agree": 3, "disagree": 0}, "mean_difference": -155.0, "mean_absolute_difference_as_percent_of_the_mean_size": 27.2, "mean_absolute_difference_in_changes_between_members_as_percent_of_their_mean_size": 8.8}, "HSE06 against r²SCAN+rVV10": {"on_each_member's_sign": {"agree": 3, "disagree": 0}, "on_each_pair's_order": {"agree": 3, "disagree": 0}, "mean_difference": -155.0, "mean_absolute_difference_as_percent_of_the_mean_size": 27.2, "mean_absolute_difference_in_changes_between_members_as_percent_of_their_mean_size": 9.9}}}, {"quantity": "the film's gap, in eV", "methods_and_checks": ["Single points, in VASP unless another code is named, on r²SCAN+rVV10 structures that the learned potential PET-MAD searched, at 0 K with static nuclei. One-shot HSE06 is HSE06's energy and levels on r²SCAN+rVV10's orbitals, without self-consistency. The crystals' ionisation energies in HSE06, one-shot or self-consistent, against 9 from photoemission on oxides and GaN: 7% off on average (our mark is 10%), and 3 are too large in size; the changes between them are 71% off (mark 50%), and 24 of 27 go the right way. This missed our marks. A search with twice the effort, from another seed, found a lower form, by over 0.02 J/m², in 0 of 40 bare films that keep their phase. The largest gain was 0.00 J/m², or 0% of their mean surface energy. The records give the forms so found, but a film with no such start may have missed as much. One-shot gaps are wider than self-consistent ones by 10% in TiO2, 32% in CeO2, and within 5% of them in our other compounds that had both."], "members": [{"member": "HfO2", "note": "It has left its phase, as it was cut. DFT relaxed no start in that phase.", "r²SCAN+rVV10": 4.94, "one-shot HSE06": 6.25, "HSE06": 6.11}, {"member": "ZrO2", "note": "It has left its phase, as it was cut. DFT relaxed no start in that phase.", "r²SCAN+rVV10": 4.71, "one-shot HSE06": 5.97, "HSE06": 5.85}, {"member": "Hf0.5Zr0.5O2", "note": "It has left its phase, as it was cut. DFT relaxed no start in that phase.", "r²SCAN+rVV10": 4.92, "one-shot HSE06": 6.2, "HSE06": 6.08}], "agreement": {"margin": 0.05, "all methods": {"on_each_member's_sign": {"agree": 3, "disagree": 0}, "on_each_pair's_order": {"agree": 2, "disagree": 0, "too_close_to_tell": 1}}, "one-shot HSE06 against r²SCAN+rVV10": {"on_each_member's_sign": {"agree": 3, "disagree": 0}, "on_each_pair's_order": {"agree": 2, "disagree": 0, "too_close_to_tell": 1}, "mean_difference": 1.28, "mean_absolute_difference_as_percent_of_the_mean_size": 26.4, "mean_absolute_difference_in_changes_between_members_as_percent_of_their_mean_size": 21.7}, "HSE06 against r²SCAN+rVV10": {"on_each_member's_sign": {"agree": 3, "disagree": 0}, "on_each_pair's_order": {"agree": 2, "disagree": 0, "too_close_to_tell": 1}, "mean_difference": 1.16, "mean_absolute_difference_as_percent_of_the_mean_size": 23.8, "mean_absolute_difference_in_changes_between_members_as_percent_of_their_mean_size": 13.0}}}, {"quantity": "the mean strain of the free lattice, in per cent", "methods_and_checks": ["Single points, in VASP unless another code is named, on r²SCAN+rVV10 structures that the learned potential PET-MAD searched, at 0 K with static nuclei. One-shot HSE06 is HSE06's energy and levels on r²SCAN+rVV10's orbitals, without self-consistency. It hasn't been checked against measurements. A search with twice the effort, from another seed, found a lower form, by over 0.02 J/m², in 0 of 40 bare films that keep their phase. The largest gain was 0.00 J/m², or 0% of their mean surface energy. The records give the forms so found, but a film with no such start may have missed as much."], "members": [{"member": "HfO2", "note": "It has left its phase, as it was cut. DFT relaxed no start in that phase.", "r²SCAN+rVV10": -1.36}, {"member": "ZrO2", "note": "It has left its phase, as it was cut. DFT relaxed no start in that phase.", "r²SCAN+rVV10": -0.64}, {"member": "Hf0.5Zr0.5O2", "note": "It has left its phase, as it was cut. DFT relaxed no start in that phase.", "r²SCAN+rVV10": -0.62}]}, {"quantity": "the vacuum's level beside the polarisation's negative face, over that beside its positive one, in eV", "methods_and_checks": ["Single points, in VASP unless another code is named, on r²SCAN+rVV10 structures that the learned potential PET-MAD searched, at 0 K with static nuclei. One-shot HSE06 is HSE06's energy and levels on r²SCAN+rVV10's orbitals, without self-consistency. It hasn't been checked against measurements. A search with twice the effort, from another seed, found a lower form, by over 0.02 J/m², in 0 of 40 bare films that keep their phase. The largest gain was 0.00 J/m², or 0% of their mean surface energy. The records give the forms so found, but a film with no such start may have missed as much."], "members": [{"member": "HfO2", "note": "It has left its phase, as it was cut. DFT relaxed no start in that phase.", "r²SCAN+rVV10": 0.0, "r²SCAN": 0.0, "PBEsol": 0.0, "LDA": 0.0}, {"member": "ZrO2", "note": "It has left its phase, as it was cut. DFT relaxed no start in that phase.", "r²SCAN+rVV10": 0.0, "r²SCAN": 0.0, "PBEsol": 0.0, "LDA": 0.0}, {"member": "Hf0.5Zr0.5O2", "note": "It has left its phase, as it was cut. DFT relaxed no start in that phase.", "r²SCAN+rVV10": 0.0, "r²SCAN": 0.0, "PBEsol": 0.0, "LDA": 0.0}], "agreement": {"margin": 0.05, "all methods": {"on_each_member's_sign": {"agree": 0, "disagree": 0, "too_close_to_tell": 3}, "on_each_pair's_order": {"agree": 0, "disagree": 0, "too_close_to_tell": 3}}, "r²SCAN against r²SCAN+rVV10": {"on_each_member's_sign": {"agree": 0, "disagree": 0, "too_close_to_tell": 3}, "on_each_pair's_order": {"agree": 0, "disagree": 0, "too_close_to_tell": 3}, "mean_difference": 0.0, "mean_absolute_difference_as_percent_of_the_mean_size": null, "mean_absolute_difference_in_changes_between_members_as_percent_of_their_mean_size": null}, "PBEsol against r²SCAN+rVV10": {"on_each_member's_sign": {"agree": 0, "disagree": 0, "too_close_to_tell": 3}, "on_each_pair's_order": {"agree": 0, "disagree": 0, "too_close_to_tell": 3}, "mean_difference": 0.0, "mean_absolute_difference_as_percent_of_the_mean_size": null, "mean_absolute_difference_in_changes_between_members_as_percent_of_their_mean_size": null}, "LDA against r²SCAN+rVV10": {"on_each_member's_sign": {"agree": 0, "disagree": 0, "too_close_to_tell": 3}, "on_each_pair's_order": {"agree": 0, "disagree": 0, "too_close_to_tell": 3}, "mean_difference": 0.0, "mean_absolute_difference_as_percent_of_the_mean_size": null, "mean_absolute_difference_in_changes_between_members_as_percent_of_their_mean_size": null}}}]}